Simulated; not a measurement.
{"subject": "Segregation of Cl in place of Mo to the coincidence interface of tetragonal MoSi2(110) with N-terminated WC-type TaN(0001)", "series": ["Guests in place of Mo at the coincidence interface of tetragonal MoSi2(110) with N-terminated WC-type TaN(0001), in which the guest changes", "Cl in place of Mo at the interfaces of MoSi2 (C11b), in which the other material or the faces that meet changes"], "method": "Plane-wave PAW r²SCAN, at a cutoff of 510 eV, with no spin–orbit coupling, zero-point energy or entropy. The periodic cell has 141 sites and one guest for every 0.71 nm² of the interface, 9.0 Å from its images. Its size is fixed, and its second interface, whose atoms are held, is 14.3 Å away across the MoSi2. The learned potential PET-MAD proposed forms at the interface from 41 starts. r²SCAN relaxed 4 of those forms, mostly the likeliest to be lowest. The perfect crystal, in a cell of 81 sites, was searched likewise. Throughout, the perfect crystal included, the guest replaces one Mo atom. It may prefer another sort of site, which isn't compared here. A guest beside a vacancy wasn't tried, and a large one may lie lower there. Nor was it tried on the sites of the TaN or inside that, where it may lie lower. Relaxations ran to 0.015 eV/Å, looser than the program's default, on 6 k-points with a Gaussian smearing of 0.25 eV. Each energy is a single point on 33 k-points, at a smearing of 0.15 eV, with a search for lower electronic states, extrapolated to no smearing. In those the program solves a few k-points and interpolates to the rest, which isn't its default, and the search's trials take a coarser mesh. The other cells' meshes are about as dense. The other methods are such single points on r²SCAN's lowest structures, scaled to their own volume of MoSi2: PBEsol (480 eV, lengths × 0.9978) and RPBE (480 eV, lengths × 1.0101). Neighbours are an element's atoms up to 1.25 times as far as its nearest. A segregation energy is a form's energy less that of the guest's lowest form in the perfect crystal, so a negative one means that the interface binds it. The perfect crystal's lowest form was also relaxed in r²SCAN in a cell of 432 sites. That changes its lowest energy by -0.06 eV in r²SCAN, -0.04 eV in PBEsol and -0.05 eV in RPBE, and the segregation energies count from there. Whether the guest would dissolve or precipitate isn't tested.", "known_errors": "In our tests on 6 cases at interfaces, twice the area moved the lowest segregation energy by 0.04 eV on average (8% of the mean size, and at most 0.11 eV), and the change in the work of separation by 0.07 eV on average (8% of the mean size, and at most 0.18 eV). Harder searches on other potentials found a form over 0.05 eV lower, in the bulk or at the interface, in none of 20 random cases, and on the faces in 4 of 20. None of those tests had a compound wire or SiO2. In MoSi2 and WSi2 a defect's energy can converge slowly with the cell's size. So a weak binding's sign may differ at a lower coverage. ", "lab_check": "Too few measurements could be compared to pass or fail our segregation energies at interfaces. Against the only one, a loosely measured enthalpy at Al's interface with Al₂O₃, r²SCAN bound the guest too weakly, by 57% of the measured size.", "clean_interface": {"method": "r²SCAN", "surface_cells_of_wire_and_partner": [4, 9], "angle_between_their_shortest_lattice_vectors_deg": 0.1, "wire_strain_percent": 0, "partner_principal_strains_percent": [2.8, 2.5], "wire_thickness_A": 14.3, "partner_thickness_A": 10.6, "wire_atoms_in_a_full_layer": 12, "wire_atoms_added_at_the_interface": 6, "wires_outer_layers": [{"atoms": 6, "spacing_from_the_partners_first_layer_A": 1.35}, {"atoms": 12, "spacing_from_the_partners_first_layer_A": 3.45}], "pairs_across_the_interface": {"Mo-N": {"shortest_A": 2.06, "within_2.7_A": {"pairs_per_nm2": 8.5, "mean_A": 2.26}}, "Mo-Ta": {"shortest_A": 2.85, "within_3.89_A": {"pairs_per_nm2": 7.1, "mean_A": 3.18}}, "Si-N": {"shortest_A": 1.71, "within_2.18_A": {"pairs_per_nm2": 9.9, "mean_A": 1.8}}, "Si-Ta": {"shortest_A": 2.56, "within_3.37_A": {"pairs_per_nm2": 7.1, "mean_A": 2.83}}}, "work_of_separation_J_m2": 3.42, "parted_face": "The faces keep the interface's own arrangement or number of atoms, so they aren't both perfect.", "work_of_adhesion_against_a_perfect_face_J_m2": 2.63, "work_of_parting_one_layer_within_the_wire_J_m2": 4.0, "found_by": "learned potentials' searches over translations and the number of the wire's formula units, with the lowest forms relaxed in r²SCAN. The orientation and termination were chosen, and the interface was kept sharp.", "antisites": "The clean interface already has Si near a site of the crystal's Mo (0.3 Å from the plane). Sites here are named by their atoms in the clean cell. So a guest or vacancy in such an atom's place is really on the other sublattice, and its binding includes that antisite's removal, while the other element in its place restores the crystal's order."}, "in_the_perfect_crystal": [{"form": "in place of Mo", "r²SCAN": {"site_without_the_guest": {"neighbours": "10 Si at a mean 2.60 Å and 4 Mo at a mean 3.20 Å", "Voronoi_volume_A3": 13.3}, "guest_off_that_site_A": 0.9, "guest_to_neighbours_A": {"Si": [2.08, 2.46, 2.46, 2.46, 2.46]}, "guest_Voronoi_volume_A3": 14.3, "largest_move_of_the_host_A": 0.36, "guest_Bader_charge_e": -1.06}}], "at_the_interface": [{"form": "in place of Mo, 0.5 Å from the plane", "such_places_per_nm2": 1.41, "r²SCAN": {"site_without_the_guest": {"neighbours": "3 N at a mean 2.18 Å, 3 Si at a mean 2.63 Å and 2 Mo at a mean 2.85 Å", "Voronoi_volume_A3": 13.2}, "guest_off_that_site_A": 0.85, "guest_to_neighbours_A": {"Si": [2.21, 2.75], "Mo": [2.35, 2.42], "N": [2.42, 2.83]}, "guest_Voronoi_volume_A3": 15.4, "largest_move_of_the_host_A": 0.63, "guest_Bader_charge_e": -0.72, "segregation_energy_eV": -4.67}}, {"form": "in place of Mo, 0.5 Å from the plane (the tightest site)", "such_places_per_nm2": 1.41, "r²SCAN": {"site_without_the_guest": {"neighbours": "3 N at a mean 2.34 Å, 4 Si at a mean 2.58 Å, 3 Mo at a mean 2.97 Å and 1 Ta at a mean 2.85 Å", "Voronoi_volume_A3": 13.2}, "guest_off_that_site_A": 0.71, "guest_to_neighbours_A": {"Si": [2.21, 2.67], "N": [2.36, 2.86], "Mo": [2.36, 2.45]}, "guest_Voronoi_volume_A3": 15.0, "largest_move_of_the_host_A": 0.6, "guest_Bader_charge_e": -0.73, "segregation_energy_eV": -4.29}}, {"form": "in place of Mo, 0.9 Å from the plane (the roomiest site)", "such_places_per_nm2": 1.41, "r²SCAN": {"site_without_the_guest": {"neighbours": "9 Si at a mean 2.67 Å and 4 Mo at a mean 2.98 Å", "Voronoi_volume_A3": 14.2}, "guest_off_that_site_A": 1.2, "guest_to_neighbours_A": {"Si": [2.34, 2.64, 2.73], "Mo": [2.35, 2.41], "N": [2.74, 2.9]}, "guest_Voronoi_volume_A3": 16.5, "largest_move_of_the_host_A": 0.66, "guest_Bader_charge_e": -0.76, "segregation_energy_eV": -4.06}}, {"form": "off its site, 0.9 Å from the plane, with one Mo site left empty 1.6 Å away", "such_places_per_nm2": 1.41, "r²SCAN": {"site_without_the_guest": {"neighbours": "10 Si at a mean 2.61 Å and 2 Mo at a mean 3.13 Å", "Voronoi_volume_A3": 13.8}, "guest_off_that_site_A": 1.59, "guest_to_neighbours_A": {"Si": [2.31, 2.33, 2.63], "N": [2.77, 2.8, 3.39]}, "guest_Voronoi_volume_A3": 18.4, "largest_move_of_the_host_A": 1.43, "guest_Bader_charge_e": -0.81, "segregation_energy_eV": -3.66}}], "lowest_form": {"segregation_energy_eV": {"r²SCAN": -4.67, "PBEsol": -4.16, "RPBE": -4.29}, "agreement": "The methods agree on the sign. In r²SCAN, PBEsol and RPBE the interface binds the guest. They span 0.51 eV, or 11% of the largest."}, "cohesion": {"method": "The cell is parted between its two materials by 13 Å of vacuum, with a dipole correction, and relaxed. The change in the work of separation is the guest's energy on the faces less that in its lowest form at the interface (Rice and Wang's measure), so a positive one strengthens it and a negative one embrittles it. This is ideal brittle parting, with no plasticity, and it matters only as far as the guest gathers there. r²SCAN relaxed 6 forms on the faces, all but one from the potential. The two materials stay joined at the cell's second interface.", "lab_check": "This sort missed its lab check, of the sign of a guest's effect on adhesion. With the guest in the lowest form that counted on either face, r²SCAN (in some cases r²SCAN+rVV10) had the right sign in 12 of 13 cases where it lowers a measured adhesion, and in 6 of 11 where it raises one (3 of 11 before we found values on oxides' faces unsound, and stopped counting them). With the guest kept on the wire's face those were 9 of 13 and 9 of 11. Most of the measurements are loose, and a bare face can be far more reactive than a real one.", "doubts": ["Some of these results are doubtful; see the notes after them."], "with_the_guest_on_the_face_of_the_wire": {"form": "in place of Mo, 0.2 Å beyond the outermost plane of the face of MoSi2", "r²SCAN": {"site_without_the_guest": {"neighbours": "2 Mo at a mean 2.74 Å and 4 Si at a mean 2.51 Å"}, "guest_off_that_site_A": 0.93, "guest_to_neighbours_A": {"Mo": [2.49, 2.6], "Si": [3.1, 3.28, 3.41, 3.43, 3.59, 3.74]}, "largest_move_of_the_host_A": 2.05, "guest_Bader_charge_e": -0.6, "change_in_work_function_eV": 0.37, "segregation_energy_eV": -9.21}, "change_in_work_of_separation_eV_per_guest": {"r²SCAN": -4.53, "PBEsol": -4.5, "RPBE": -4.18}}, "with_the_guest_on_the_face_of_the_other_material": {"form": "on an atom of Ta that has come out through the N layer of the face of TaN, with one Mo site left empty on the other face", "r²SCAN": {"site_without_the_guest": {"neighbours": "2 Mo at a mean 2.75 Å and 4 Si at a mean 2.51 Å"}, "guest_to_neighbours_A": {"Ta": [2.28]}, "largest_move_of_the_host_A": 0.32, "guest_Bader_charge_e": -0.56, "change_in_work_function_eV": 0.74}}, "notes_on_the_results": {"doubts": ["A form that counts on the faces moves three or more of the host's atoms by over 0.6 Å in this narrow cell, so its energy may depend on the coverage. ", "Relaxed again without the guest, the host of the form on the TaN ends in another form, 0.21 eV below the clean parted cell in r²SCAN. The guest's energies there count from that host, whose final single point has forces of up to 0.70 eV/Å. If it takes that form only once the guest has gone, they're too high by as much.", "In r²SCAN, on the faces, the cell without the guest is magnetic, which may be an artefact.", "So its faces are metastable, and the value of a guest that disturbs them is unsure by up to about 0.9 eV."]}}, "structure": {"about": "The lowest form at the interface, relaxed in r²SCAN, in Å, from the guest outwards. The interface is normal to z.", "cell": [[9.035, 0.0, 0.0], [4.496, 7.837, 0.0], [0.503, -0.389, 24.841]], "atoms": "Cl 0.00 0.00 0.00; Si -0.19 1.37 -1.72; Mo -0.09 -1.65 -1.67; Mo -2.03 -1.25 0.43; N -0.80 -1.03 2.04; Si -2.43 1.23 0.36; Si 2.22 -0.19 -1.70; N 0.99 1.80 1.94; Si -2.52 -0.13 -1.75; N 2.49 -1.03 1.88; Ta -0.65 0.82 3.16; N -2.17 1.71 1.96; Si 2.30 2.54 0.91; Mo 2.11 2.37 -1.69; Ta 0.83 -1.78 3.11; Si 1.03 -3.57 0.15; Mo -2.47 2.45 -1.66; Si 2.25 -2.74 -1.59; Ta 2.34 0.70 3.10; Si -2.38 -2.91 -1.45; Mo -1.25 0.43 -3.86; Si 1.00 -0.90 -3.85; Si -0.09 3.77 -1.56; N 0.87 -3.53 1.86; N -3.71 -1.03 1.88; Ta -2.22 -1.86 3.19; Si 1.03 1.72 -3.91; N 3.66 1.79 1.87; Si -1.24 -2.20 -3.81; N -2.18 -3.72 1.87; Si 4.31 1.08 -1.56; Ta 0.72 3.48 3.11; N -0.69 -0.91 4.63; Ta -3.74 0.83 3.12; N 0.80 1.69 4.62; Si -1.26 3.05 -3.87; Mo 3.27 0.42 -3.91; Ta -2.18 3.43 3.13; Mo -4.63 -1.51 -1.63; N 2.32 -0.92 4.64; Mo 1.03 -3.50 -3.85; Si -3.51 -0.90 -3.90; N -2.20 1.68 4.60; Si -3.53 1.74 -3.85; Si -5.23 -1.85 0.83; N 0.85 -3.52 4.59; Si 4.25 3.65 -1.66; Si 3.24 3.02 -3.88; N -3.68 -0.89 4.64; Ta 3.89 3.45 3.13; Ta -0.69 0.83 6.03; N 3.83 1.69 4.58; N -2.19 -3.55 4.61; Si -0.13 1.05 -6.14; Mo -3.50 -3.49 -3.86; Mo -0.11 -1.55 -6.12; Ta 0.82 -1.78 6.00; Ta -5.17 -1.77 3.30; N -5.20 -3.36 1.90; Ta 2.31 0.84 6.00; Si 2.16 -0.25 -6.13; Si -2.36 -0.24 -6.13; Ta -2.19 -1.78 6.03; Mo 2.14 2.37 -6.14; Mo -2.38 2.36 -6.11; Ta 0.80 3.44 6.02; Si 2.14 -2.87 -6.11; Ta -3.70 0.84 6.02; Si -0.11 3.68 -6.11; Si -2.37 -2.87 -6.11; Si -5.73 -2.18 -3.86; Ta -2.21 3.44 6.02; N -0.69 -0.90 7.42; Si 4.39 1.05 -6.14; N 0.82 1.71 7.43; N 2.31 -0.90 7.41; N -5.20 -3.53 4.65; Mo -4.62 -1.56 -6.13; Ta 3.82 3.44 6.00; N -2.20 1.71 7.45; Ta -5.20 -1.78 6.05; N 0.83 -3.51 7.40; N -3.68 -0.90 7.43; Si 4.41 3.68 -6.12; Mo -1.24 0.39 -8.37; Si 1.02 -0.92 -8.38; N -2.19 -3.52 7.41; N 3.82 1.73 7.41; Si 1.04 1.70 -8.39; Si -1.21 -2.21 -8.37; Si -1.27 2.99 -8.35; Ta -0.70 0.85 8.94; Mo 3.28 0.39 -8.40; Ta 0.79 -1.78 8.86; Mo 1.04 -3.54 -8.36; Si -3.51 -0.93 -8.40; Ta 2.34 0.84 8.84; Si -3.50 1.69 -8.36; Ta -2.17 -1.77 8.87; Si 3.26 2.99 -8.40; Ta 0.80 3.46 8.92; Ta -3.72 0.84 8.88; Mo -3.48 -3.53 -8.37; N -5.20 -3.52 7.44; Ta -2.21 3.46 8.93; N -0.70 -0.91 10.07; N 0.94 1.64 10.08; Ta 3.82 3.49 8.86; Si -5.74 -2.21 -8.39; Ta -5.20 -1.73 8.84; N 2.32 -0.89 10.14; N -2.32 1.66 10.15; Si -0.09 0.99 -10.63; N 0.80 -3.50 10.06; Mo -0.08 -1.58 -10.58; N -2.20 -3.51 10.06; Si -2.36 -0.27 -10.63; N -3.74 -0.91 10.19; Si 2.19 -0.27 -10.75; N 3.79 1.70 10.19; Mo -2.39 2.32 -10.59; Mo 2.15 2.33 -10.67; Si -0.08 3.65 -10.53; Si 2.14 -2.87 -10.63; Si -2.38 -2.91 -10.58; Si 4.38 1.01 -10.69; Mo -4.61 -1.58 -10.67; N -5.21 -3.35 10.08; Si 1.37 1.32 11.79; Si 1.61 -1.31 11.78; Si 4.42 3.63 -10.63; Mo -0.72 -0.11 12.05; Si -2.89 1.32 11.85; Si -3.01 -1.31 11.84; Mo 3.79 -0.04 11.73; Si -0.74 -2.66 12.20; Si -0.68 2.60 12.29; Si 3.80 2.53 11.84; Mo 1.49 -3.92 12.05; Mo -2.92 -3.93 12.01; Si -5.27 -2.82 11.79"}, "run_times": ["relaxations with the learned potential PET-MAD, which propose the guest's sites, 3 runs (81 to 141 atoms): 62 to 371 s each on 16 vCPUs (AMD EPYC, Intel Xeon).", "r²SCAN relaxation, 25 runs (81 to 141 atoms): 67 to 4,713 s each on 8 vCPUs (AMD EPYC, AMD EPYC 9755, Intel Xeon).", "r²SCAN single point, with a search for lower electronic states, in the DFT code, 4 runs (81 atoms): 213 to 780 s each on 8 vCPUs (AMD EPYC, Intel Xeon).", "PBEsol stresses of the perfect crystal, for its lattice, in the DFT code (3 atoms): 20 s on 16 vCPUs (AMD EPYC).", "PBEsol single point, with a search for lower electronic states, in the DFT code, 4 runs (81 atoms): 126 to 357 s each on 8 vCPUs (AMD EPYC, Intel Xeon).", "RPBE stresses of the perfect crystal, for its lattice, in the DFT code (3 atoms): 19 s on 16 vCPUs (AMD EPYC).", "RPBE single point, with a search for lower electronic states, in the DFT code, 4 runs (81 atoms): 143 to 208 s each on 8 vCPUs (AMD EPYC).", "r²SCAN single point, with a search for lower electronic states, in the DFT code, 2 runs (141 atoms): 48 to 127 s each on one H200.", "r²SCAN single point, with a search for lower electronic states, in the DFT code, 4 runs (141 atoms): 632 to 2,866 s each on 16 vCPUs (AMD EPYC, Intel Xeon).", "PBEsol single point, with a search for lower electronic states, in the DFT code, 6 runs (141 to 432 atoms): 23 to 54 s each on one H100.", "PBEsol single point, with a search for lower electronic states, in the DFT code, 2 runs (141 atoms): 24 to 34 s each on one H200.", "RPBE single point, with a search for lower electronic states, in the DFT code, 6 runs (141 to 432 atoms): 27 to 68 s each on one H100.", "RPBE single point, with a search for lower electronic states, in the DFT code, 2 runs (141 atoms): 24 to 45 s each on one H200.", "r²SCAN single point, with a search for lower electronic states, in the DFT code, 5 runs (141 to 432 atoms): 69 to 334 s each on one H100.", "rev-vdW-DF2 stresses of the perfect crystal, for its lattice, in the DFT code (3 atoms): 36 s on 16 vCPUs (Intel Xeon).", "rev-vdW-DF2 single point, with a search for lower electronic states, in the DFT code, 2 runs (81 atoms): 119 to 146 s each on 8 vCPUs (AMD EPYC).", "r²SCAN relaxation (432 atoms): 18 s on one H100.", "rev-vdW-DF2 single point, with a search for lower electronic states, in the DFT code, 2 runs (432 atoms): 34 to 37 s each on one H100."]}